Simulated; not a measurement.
{"formula": "Mg3MoPt12", "space_group": "P4/mmm", "property": "orbital make-up of the electronic states", "method": {"name": "r²SCAN, with Löwdin's projections of the states", "program": "our DFT code", "known_error": "In our tests on 61 crystals, our DFT code and VASP agreed within 0.05 eV on a centre and 1 point on a share nine times in ten, but another choice of orbitals often changes a share by 10 to 60% of itself, and typically moves a centre by 0.1 eV, or by 0.3 for an early metal's d and 0.7 for a metal's p."}, "notes": ["Our DFT code projects the states on free atoms' orbitals, made orthogonal by Löwdin's method, and our own script averages over energy, so counts and shares are approximate.", "A shell's centre is the mean energy of the middle 80% of its filled states, over all its element's atoms, and its marks are the means around their 10% and 90% points. Its count includes its share of the bonds, so a formally empty shell has one too.", "Energies are from the Fermi level, and states are counted down to −12 eV, or −17 for Mo 4d. A shell may have gaps between its marks, so its centre is a mean and needn't be a level. Weight in a distant band can pull a mark far out, and the centre too.", "Densities of states are of both spins, and are converged to about 5%, except beside narrow peaks and in dips. Those at the Fermi level are averaged over about 0.1 eV, so beside a steep edge they take in its tail.", "The rest of the states lies in shells that aren't named, such as most elements' outer s, or in no orbital, as between the atoms. Most metals' empty p shells aren't projected on, so their neighbours' counts and shares take in part of that weight.", "These states are calculated without spin–orbit coupling, which would split Pt 5d."], "caution": "The crystal's structure or ground state is in some doubt; see the notes after the results.", "values": {"filled_shells": {"Mo 4d": {"electrons_per_atom": 5.1, "centre_eV": -3.59, "lower_mark_eV": -6.7, "upper_mark_eV": -0.5}, "Pt 5d": {"electrons_per_atom": 9.0, "centre_eV": -3.51, "lower_mark_eV": -5.9, "upper_mark_eV": -1.1}}, "states_at_the_fermi_level_per_eV_per_atom": 0.8, "mean_states_per_eV_per_atom_in_ranges_from_the_fermi_level": {"−1.5 to 0 eV": 0.8, "−0.3 to 0 eV": 0.76, "0 to 0.3 eV": 0.7, "0 to 1.5 eV": 0.53}, "shares_at_the_fermi_level_percent": {"Pt 5d": 76, "Mo 4d": 10, "the rest": 13}, "states_at_the_fermi_level_per_eV_per_atom_of_its_element": {"Mo 4d": 1.3, "Pt 5d": 0.81}}, "structure": {"cell": {"a": 3.926, "c": 15.745}, "sites": [["Mg", "1a", 0, 0, 0], ["Mg", "2g", 0, 0, 0.2468], ["Mo", "1b", 0, 0, 0.5], ["Pt", "1c", 0.5, 0.5, 0], ["Pt", "1d", 0.5, 0.5, 0.5], ["Pt", "2h", 0.5, 0.5, 0.2508], ["Pt", "4i", 0, 0.5, 0.1246], ["Pt", "4i", 0, 0.5, 0.3779]], "relaxed_in": "r²SCAN", "starting_structure": "a calculated one from the Alexandria database"}, "ground_state": {"method": "r²SCAN", "program": "our DFT code", "energy_above_hull_meV_per_atom": 2, "magnetic_order": "antiferromagnetic", "kind_of_order_is_decided_in_this_method": false}, "notes_on_the_results": {"notes": ["Within 1.5 eV of the Fermi level the density of states, per eV and atom and averaged over about 0.1 eV, is highest (1.34) at the lower end of that range. Within 1.5 eV of the Fermi level it is lowest (0.33) at the upper end of that range.", "The remaining notes are on the crystal's structure and ground state.", "The magnetic order is undecided, since the lowest states are too close to rank with confidence. DFT often gives a metal weak moments that the real one lacks, so this one's may not be real."]}, "run_times": {"this_property": ["Our DFT code, r²SCAN single point with density of states (32 atoms, 243 k-points, 867-point k-mesh for the density of states, spin-polarised): 2.6 min on 16 vCPUs (AMD EPYC)."]}}